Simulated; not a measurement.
{"material": "amorphous SiO₂/largely crystalline HfO₂ with an oxide layer of 75% Sr and 25% Eu", "family": "dipole layers between amorphous silica and largely crystalline hafnia", "design": {"dopant": "Eu", "codopant": "Sr", "share": 75}, "added_cations_1e14_per_cm2": {"Eu": 1.81, "Sr": 5.44}, "method": "Learned potentials made this structure. NEP89 quenched the two films, and PET-MAD relaxed them, and then, with every mass set to 25 u, melted the middle of the stack at 5000 K, held it at 3200 K for 4.5 ps, cooled it to 1400 K in 9 ps and then to 100 K, and relaxed it. r²SCAN in VASP at 420 eV (PAW, Γ point, dipole correction) then relaxed it for up to 12 steps, towards 0.12 eV/Å. Atoms tagged 0 stayed where the potentials put them, and those tagged 2 moved as one body. A threshold shift is the vacuum step of a blank, which is the same stack with a layer of HfO₂, less this stack's. The learned potential is poor for open 4f shells, so it melted Y in place of Eu, and only the DFT relaxation tells the two apart. There Eu is trivalent, with its 4f electrons held in the core, so their levels are left out of the gap. Our DFT code has no PAW file of Eu, Gd or Yb with 4f in the core, so VASP calculated these cells. The undoped ones are our DFT code's.", "check_against_measurements": "This method missed its check: for six elements, differences between mean shifts were 0.32 V off, where 0.25 was allowed and predicting no change gives 0.44. That supports a large change's direction, and not its size. The other quantities are unchecked. No measured shift was compared for Eu. Measured with Sr alone, in other stacks: the most negative of five caps of unknown dose (Kirsch et al., Applied Physics Letters, 2008), whose shifts were 0.25 to 0.6 V in size (Sivasubramani et al., VLSI Symposium 2007).", "limits": "There is no silicon channel, gate metal or fixed charge, and the layer was put at the interface by hand. The potentials have no explicit long-range electrostatics. PET-MAD's energies favour large dipoles more than r²SCAN's do, so it probably exaggerates differences between layers. The slab's free faces can set its gap. The melt's height is fixed by an assumed volume for each oxide, which the added thickness mostly repeats.", "note": "This is one small glass. Its step scatters from glass to glass by 0.6 to 1.2 V, depending on the layer, so only the mean of many is a prediction. A state's shares are of its weight inside VASP's PAW spheres, and another division would give other shares.", "zero_of_the_shifts": "The blank only adds HfO₂ to HfO₂, which should shift nothing, yet its vacuum step lies 0.26 ± 0.05 V from that of the stack with no layer, for an unknown cause. So the zero of these shifts is unsure by about that much, and those from the blank were mostly more negative than the measured ones.", "threshold_shift_of_all_cells_V": {"mean": -1.008, "standard_error": 0.083, "cells": 128, "mean_from_the_stack_with_no_layer": -0.743}, "r2SCAN": {"vacuum_step_hafnia_less_silica_eV": -1.067, "slab_gap_eV": 4.034, "highest_filled_state_shares": {"O": 0.95, "Si": 0.0, "Hf": 0.05, "Sr": 0.0, "Eu": 0.0}, "lowest_empty_state_shares": {"O": 0.2, "Si": 0.03, "Hf": 0.56, "Sr": 0.04, "Eu": 0.16}, "threshold_shift_V": -0.395, "largest_force_left_eV_per_angstrom": 0.114, "dopants": {"Eu": {"effective_coordination_number": 4.16, "oxygen_bond_angstrom": 2.218, "share_of_its_oxygens_on_Si": 0.75, "share_of_its_oxygens_on_Hf": 0.38}, "Sr": {"effective_coordination_number": 5.25, "oxygen_bond_angstrom": 2.541, "share_of_its_oxygens_on_Si": 0.43, "share_of_its_oxygens_on_Hf": 0.68}}, "Si_O_Si_bridges": 41, "oxygens_on_one_Si": 14, "O_O_bonds": 0}, "structure_from_the_learned_potentials": {"cell_angstrom": [10.5, 10.5, 29.0], "elements": "O Si O O O O O O O O O O O Si Si Si O O Si Si O O O O Si Si O Si Si O Si O Si O O O O Si O Si Si O O O Si O O O O O Si O O O O O O O Si O Si O Si O O Si Si Si Si O O O Hf O O Hf Hf O O O O O O O O O O O O Hf O O O Hf O Hf O O O O O O Hf O Hf O O Hf Hf Hf O O Hf O O O Hf Hf O O O O Hf O Hf Hf O Hf O Hf O Hf O O Hf Hf O O O Hf O O O Hf O O Sr Eu O Sr Sr O Eu O O Sr Sr O O O Sr", "tags": "01100111000100001100110111110001100100111000001010010110000111100011001111121122222111212221111211212221112211212222112211212122112221122211121211111111111111111", "positions_angstrom": [[9.02, 7.674, 6.072], [8.508, 7.406, 12.141], [6.768, 9.192, 15.814], [6.569, 7.898, 8.682], [5.704, 0.952, 7.724], [8.188, 8.858, 12.763], [7.411, 6.21, 12.345], [2.54, 1.899, 9.44], [7.184, 9.766, 6.134], [5.627, 4.313, 5.506], [6.888, 3.154, 7.391], [1.098, 2.621, 11.487], [9.786, 10.264, 6.032], [10.114, 6.482, 6.41], [3.222, 9.884, 6.352], [6.782, 3.162, 5.762], [0.164, 5.815, 15.515], [1.001, 7.294, 10.531], [4.653, 4.762, 6.772], [9.652, 3.538, 6.046], [5.7, 6.096, 10.366], [3.222, 6.203, 10.751], [3.261, 10.345, 7.904], [5.673, 2.663, 9.806], [5.96, 5.687, 11.885], [1.967, 6.206, 9.74], [1.938, 9.861, 10.167], [3.306, 6.762, 12.273], [9.175, 4.836, 8.668], [6.327, 1.685, 5.272], [5.993, 0.391, 6.2], [7.436, 9.939, 10.512], [1.553, 8.675, 11.219], [0.166, 2.249, 5.905], [3.303, 5.57, 6.347], [2.336, 6.182, 13.367], [5.41, 5.811, 7.738], [2.508, 6.942, 6.764], [6.759, 0.418, 13.126], [4.932, 2.918, 11.259], [7.839, 8.719, 9.459], [2.224, 7.022, 8.357], [3.272, 8.268, 6.272], [9.987, 6.098, 8.002], [8.67, 9.215, 6.562], [1.891, 0.118, 5.731], [8.606, 7.661, 10.512], [4.352, 3.371, 7.608], [4.556, 1.678, 12.126], [10.084, 5.055, 5.6], [0.534, 0.724, 6.434], [9.572, 4.329, 10.117], [1.067, 7.062, 6.053], [3.012, 8.384, 12.011], [5.885, 4.065, 12.026], [8.748, 9.251, 8.184], [8.274, 3.358, 5.191], [9.363, 3.619, 7.63], [5.638, 2.512, 8.197], [3.487, 3.694, 11.089], [7.84, 10.348, 12.109], [4.862, 6.527, 12.745], [9.829, 5.473, 14.129], [4.597, 10.316, 5.632], [0.81, 0.624, 8.064], [6.348, 6.304, 8.937], [2.127, 3.19, 10.341], [5.386, 9.001, 16.583], [2.168, 0.381, 8.954], [7.698, 5.417, 8.932], [5.01, 10.361, 17.438], [1.647, 4.591, 9.564], [2.09, 9.334, 19.258], [1.699, 9.945, 17.235], [7.086, 8.741, 20.138], [2.043, 0.753, 23.377], [3.79, 3.493, 16.88], [0.308, 9.042, 20.115], [3.792, 7.152, 23.808], [3.792, 9.959, 23.749], [7.291, 9.961, 23.757], [7.294, 1.902, 23.807], [3.793, 4.709, 23.754], [4.228, 5.974, 19.789], [6.861, 6.013, 19.723], [2.93, 0.639, 19.528], [9.033, 4.756, 21.801], [9.812, 10.477, 15.108], [9.042, 7.477, 21.993], [9.042, 0.755, 23.379], [5.541, 10.004, 21.796], [8.907, 7.543, 18.568], [0.251, 1.292, 18.813], [8.926, 9.468, 19.446], [0.378, 2.609, 15.655], [2.043, 6.004, 23.381], [2.178, 7.407, 18.433], [3.898, 8.685, 20.13], [9.032, 10.005, 21.795], [9.591, 6.831, 13.252], [7.291, 4.712, 23.762], [5.542, 4.756, 21.8], [5.544, 0.754, 23.381], [4.528, 1.979, 15.729], [5.578, 4.398, 19.675], [2.433, 1.985, 17.336], [3.793, 1.9, 23.807], [0.294, 3.34, 22.281], [0.081, 0.808, 16.808], [2.151, 5.838, 19.644], [2.041, 4.751, 21.799], [7.288, 3.33, 20.136], [3.795, 8.59, 22.278], [2.044, 2.225, 21.989], [5.543, 7.477, 21.996], [2.04, 10.0, 21.794], [1.985, 2.374, 19.385], [8.987, 5.951, 19.691], [0.291, 9.959, 23.747], [0.294, 7.152, 23.807], [3.338, 4.762, 15.573], [9.273, 4.518, 18.323], [0.294, 8.589, 22.277], [0.271, 3.246, 20.226], [7.293, 3.345, 22.284], [9.028, 2.45, 19.281], [7.294, 7.153, 23.809], [3.794, 3.341, 22.281], [2.25, 4.296, 18.381], [9.706, 3.981, 16.406], [0.295, 1.9, 23.806], [9.042, 6.006, 23.384], [5.545, 2.227, 21.995], [7.998, 0.794, 19.527], [5.513, 7.554, 19.54], [5.544, 6.005, 23.385], [9.043, 2.229, 21.993], [0.292, 4.71, 23.752], [8.816, 2.257, 17.177], [3.284, 0.433, 16.228], [9.278, 9.963, 17.566], [2.043, 7.474, 21.991], [5.483, 3.863, 17.801], [7.292, 8.594, 22.281], [3.913, 3.158, 20.151], [10.45, 4.315, 13.212], [2.5, 6.932, 15.847], [9.489, 3.125, 11.719], [8.561, 4.704, 14.918], [5.455, 0.768, 19.751], [8.918, 8.217, 16.022], [4.098, 9.024, 15.53], [0.446, 0.454, 13.41], [2.382, 0.555, 14.45], [9.085, 0.94, 12.099], [7.069, 1.08, 15.553], [2.384, 3.732, 13.623], [0.328, 6.208, 20.225], [5.366, 7.717, 17.572], [0.543, 9.21, 12.304], [4.472, 10.132, 13.1]]}, "structure_after_r2SCAN": {"cell_angstrom": [10.5, 10.5, 29.0], "elements": "O Si O O O O O O O O O O O Si Si Si O O Si Si O O O O Si Si O Si Si O Si O Si O O O O Si O Si Si O O O Si O O O O O Si O O O O O O O Si O Si O Si O O Si Si Si Si O O O Hf O O Hf Hf O O O O O O O O O O O O Hf O O O Hf O Hf O O O O O O Hf O Hf O O Hf Hf Hf O O Hf O O O Hf Hf O O O O Hf O Hf Hf O Hf O Hf O Hf O O Hf Hf O O O Hf O O O Hf O O Sr Eu O Sr Sr O Eu O O Sr Sr O O O Sr", "tags": "01100111000100001100110111110001100100111000001010010110000111100011001111121122222111212221111211212221112211212222112211212122112221122211121211111111111111111", "positions_angstrom": [[9.02, 7.674, 6.072], [8.543, 7.447, 12.059], [7.165, 9.116, 15.496], [6.569, 7.898, 8.682], [5.704, 0.952, 7.724], [8.237, 8.908, 12.673], [7.434, 6.264, 12.304], [2.592, 1.887, 9.405], [7.184, 9.766, 6.134], [5.627, 4.313, 5.506], [6.888, 3.154, 7.391], [1.14, 2.522, 11.429], [9.786, 10.264, 6.032], [10.114, 6.482, 6.41], [3.222, 9.884, 6.352], [6.782, 3.162, 5.762], [0.256, 5.799, 15.297], [0.98, 7.263, 10.48], [4.653, 4.762, 6.772], [9.652, 3.538, 6.046], [5.681, 6.087, 10.35], [3.194, 6.168, 10.761], [3.261, 10.345, 7.904], [5.714, 2.668, 9.805], [5.98, 5.728, 11.874], [1.957, 6.169, 9.725], [1.882, 9.895, 10.177], [3.329, 6.816, 12.241], [9.175, 4.836, 8.668], [6.327, 1.685, 5.272], [5.993, 0.391, 6.2], [7.418, 9.948, 10.453], [1.539, 8.633, 11.162], [0.166, 2.249, 5.905], [3.303, 5.57, 6.347], [2.402, 6.327, 13.404], [5.41, 5.811, 7.738], [2.508, 6.942, 6.764], [6.897, 0.562, 12.973], [4.949, 2.956, 11.233], [7.83, 8.724, 9.428], [2.224, 7.022, 8.357], [3.272, 8.268, 6.272], [9.987, 6.098, 8.002], [8.67, 9.215, 6.562], [1.891, 0.118, 5.731], [8.624, 7.672, 10.439], [4.352, 3.371, 7.608], [4.518, 1.748, 12.129], [10.084, 5.055, 5.6], [0.534, 0.724, 6.434], [9.564, 4.331, 10.123], [1.067, 7.062, 6.053], [3.043, 8.41, 11.872], [5.865, 4.108, 12.04], [8.748, 9.251, 8.184], [8.274, 3.358, 5.191], [9.363, 3.619, 7.63], [5.638, 2.512, 8.197], [3.51, 3.71, 10.988], [7.962, 10.408, 11.989], [4.894, 6.608, 12.702], [10.213, 5.497, 13.779], [4.597, 10.316, 5.632], [0.81, 0.624, 8.064], [6.348, 6.304, 8.937], [2.132, 3.172, 10.298], [5.769, 8.944, 16.231], [2.168, 0.381, 8.954], [7.698, 5.417, 8.932], [5.449, 10.347, 17.052], [1.642, 4.561, 9.509], [2.453, 9.259, 18.934], [2.088, 9.842, 16.924], [7.454, 8.644, 19.735], [2.407, 0.648, 22.958], [4.1, 3.458, 16.612], [0.658, 8.945, 19.735], [4.156, 7.046, 23.39], [4.156, 9.853, 23.331], [7.655, 9.855, 23.339], [7.658, 1.797, 23.389], [4.157, 4.604, 23.336], [4.599, 5.88, 19.4], [7.225, 5.923, 19.313], [3.308, 0.563, 19.11], [9.397, 4.651, 21.382], [10.085, 10.642, 14.768], [9.406, 7.372, 21.575], [9.406, 0.65, 22.961], [5.905, 9.899, 21.377], [9.272, 7.459, 18.175], [0.598, 1.222, 18.453], [9.301, 9.368, 19.033], [0.789, 2.678, 15.252], [2.407, 5.898, 22.963], [2.537, 7.33, 18.172], [4.274, 8.605, 19.75], [9.396, 9.899, 21.377], [9.667, 6.871, 13.106], [7.655, 4.606, 23.344], [5.906, 4.65, 21.382], [5.908, 0.649, 22.962], [4.784, 1.968, 15.432], [5.955, 4.317, 19.283], [2.7, 1.925, 16.988], [4.156, 1.794, 23.389], [0.658, 3.235, 21.863], [0.503, 0.766, 16.446], [2.502, 5.746, 19.349], [2.404, 4.646, 21.38], [7.64, 3.219, 19.738], [4.159, 8.484, 21.86], [2.408, 2.12, 21.571], [5.907, 7.371, 21.577], [2.404, 9.895, 21.376], [2.327, 2.286, 19.03], [9.342, 5.862, 19.268], [0.654, 9.854, 23.328], [0.658, 7.046, 23.389], [3.677, 4.782, 15.368], [9.594, 4.418, 17.916], [0.657, 8.483, 21.859], [0.624, 3.17, 19.835], [7.657, 3.24, 21.866], [9.394, 2.366, 18.892], [7.658, 7.048, 23.391], [4.158, 3.235, 21.862], [2.604, 4.214, 18.083], [9.97, 3.884, 15.973], [0.658, 1.795, 23.388], [9.405, 5.9, 22.966], [5.909, 2.122, 21.577], [8.372, 0.695, 19.068], [5.875, 7.46, 19.174], [5.908, 5.899, 22.967], [9.407, 2.123, 21.575], [0.656, 4.604, 23.334], [9.218, 2.158, 16.789], [3.647, 0.382, 15.963], [9.766, 9.872, 17.189], [2.407, 7.369, 21.573], [5.86, 3.759, 17.423], [7.656, 8.489, 21.863], [4.289, 3.067, 19.748], [11.017, 4.603, 12.744], [2.868, 6.989, 15.72], [9.484, 3.249, 11.869], [9.006, 4.35, 14.225], [5.841, 0.702, 19.364], [9.351, 8.262, 15.514], [4.471, 9.003, 15.199], [0.776, 0.581, 13.025], [2.64, 0.453, 14.269], [9.22, 0.946, 11.881], [7.331, 1.068, 15.369], [2.677, 3.671, 13.52], [0.665, 6.105, 19.853], [5.662, 7.668, 17.224], [0.537, 9.113, 12.276], [4.695, 10.076, 12.84]]}, "run_times": ["melt and quench of 2 cells with the learned potential PET-MAD, 64 runs (161 atoms): 1,931 to 5,747 s each on 4 vCPUs (AMD EPYC, Intel Xeon).", "r²SCAN relaxation in VASP, 128 runs (161 atoms): 1,063 to 5,224 s each on 16 vCPUs (AMD EPYC, Intel Xeon).", "HSE06 single point in VASP, 4 runs (161 atoms): 1,303 to 2,457 s each on 16 vCPUs (AMD EPYC, Intel Xeon)."]}